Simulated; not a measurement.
{"formula": "TlIn2NpBr6", "space_group": "R3", "property": "electric field gradients and quadrupole couplings", "method": {"name": "r²SCAN+U (U = 1 eV on Np)", "program": "dft", "known_error": "In our tests on 74 crystals, none a known magnet or with a U, 83 quadrupole couplings lay typically 10% from the measured ones, but small ones can be far off, and in four salts with nearly degenerate d orbitals Fe's Mössbauer splittings were mostly 1.6 to 3 times too large."}, "notes": ["The gradients are for atoms at rest. Vzz is the tensor's principal value of largest size. A coupling is the size of eQVzz/h, for the isotope's tabulated quadrupole moment Q (Stone, IAEA, INDC(NDS)-0833, 2021). A site's number counts its element's sites in the structure's order.", "Spin–orbit coupling is left out, which can move the gradients at and beside Tl, In and Np. In our tests it moved some heavy elements' by next to nothing, and Bi's in Bi₂Se₃ by over half.", "We haven't compared a gradient at Tl with measurement, so the known error doesn't cover it.", "The gradients are those of the magnetic state, whose order, uneven filling of the orbitals or slight distortion can give a site a gradient or an asymmetry that the structure's symmetry forbids. Where it makes a site's atoms differ, the largest is given. An NQR line leaves out the hyperfine field of that order, which would split it.", "The remaining notes are on the crystal's structure and ground state.", "The ground state's moments on neptunium are the spins alone, without the orbital moments that spin–orbit coupling brings. The real moments on neptunium, and their order, may be quite different, or they may vanish.", "With spin–orbit coupling a gap in r²SCAN+U is usually too narrow, so it needn't be nearer the real one than the gap without.", "r²SCAN+U can choose the wrong magnetic order, or give one to a crystal that really has none."], "caution": "The crystal's structure or ground state is in some doubt; see the notes after the results.", "values": {"sites": {"Tl": {"Vzz_1e21_V_per_m2": 4.67, "asymmetry": 0.0}, "In1": {"Vzz_1e21_V_per_m2": 0.89, "asymmetry": 0.0, "isotope": "115In", "quadrupole_coupling_size_MHz": 16.7, "highest_NQR_line_MHz": 2.78}, "In2": {"Vzz_1e21_V_per_m2": -1.85, "asymmetry": 0.0, "isotope": "115In", "quadrupole_coupling_size_MHz": 34.5, "highest_NQR_line_MHz": 5.75}, "Np": {"Vzz_1e21_V_per_m2": null}, "Br1": {"Vzz_1e21_V_per_m2": -6.47, "asymmetry": 0.46, "Vzz_axis": "at 77° to its shortest bond (to Np)", "isotope": "79Br", "quadrupole_coupling_size_MHz": 48.3, "highest_NQR_line_MHz": 25.0}, "Br2": {"Vzz_1e21_V_per_m2": 6.89, "asymmetry": 0.69, "Vzz_axis": "towards a neighbouring Np", "isotope": "79Br", "quadrupole_coupling_size_MHz": 51.4, "highest_NQR_line_MHz": 27.7}}}, "structure": {"cell": {"a": 8.246, "c": 20.323}, "sites": [["Tl", "3a", 0, 0, 0], ["In", "3a", 0, 0, 0.2101], ["In", "3a", 0, 0, 0.7215], ["Np", "3a", 0, 0, 0.5129], ["Br", "9b", 0.0003, 0.7305, 0.6075], ["Br", "9b", 0.0695, 0.3411, 0.1056]], "relaxed_in": "r²SCAN+U (U = 1 eV on Np)", "starting_structure": "a calculated one from the Alexandria database"}, "ground_state": {"method": "r²SCAN+U", "program": "dft", "energy_above_hull_meV_per_atom": 52, "magnetic_order": "ferromagnetic", "kind_of_order_is_decided_in_this_method": false}, "notes_on_the_results": {"notes": ["In 10²¹ V/m², Vzz comes out as −4.99 (asymmetry 0.00) at Np. That isn't given as a value, since the f shell may be partly filled, and this calculation can't be relied on for which of its orbitals are filled.", "By Löwdin's projections, Br1's p orbital along the axis of Vzz holds 1.84 electrons, and the two across it 1.76 each on average; Br2's p orbital along the axis of Vzz holds 1.74 electrons, and the two across it 1.82 each on average. These counts move charge from anions to cations, so they compare only between sites with like neighbours, and to about 0.03 electron. In our tests an imbalance of under 0.2 electron followed the gradient poorly.", "The remaining notes are on the crystal's structure and ground state.", "The magnetic order is undecided, since the lowest states are too close to rank with confidence. The spins lie 8.2 Å or more apart and hardly couple, so they would be paramagnetic at all but the lowest temperatures.", "The gap depends on the order: in r²SCAN+U and on the same k-points, another state, with opposed spins and no net moment, has a gap that is 0.06 eV wider.", "The electrons with a U may settle in several states, and this is the lowest that a search found in this cell."]}, "run_times": {"this_property": ["r²SCAN+U single point with electric field gradients (10 atoms, 128 k-points, spin-polarised): 52 s on 16 vCPUs (Intel Xeon).", "r²SCAN+U single point (10 atoms, 128 k-points, spin-polarised): 47 s on 16 vCPUs (Intel Xeon).", "Together these used 26 vCPU-minutes."]}}